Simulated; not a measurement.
{"formula": "Ti2TaMo", "space_group": "Immm", "property": "optical response and colour of a metal", "method": {"name": "r²SCAN", "program": "dft", "known_error": "In our tests on 21 metals, its reflectance near 633 nm missed the measured one by 4 percentage points in the median, but by 19 to 28 in copper, TiN and AuAl₂, and in an earlier test by 38 in VN."}, "notes": ["The spectrum is that of independent particles, without local fields or spin–orbit coupling. The free electrons' damping isn't calculated, but taken as 0.1 eV. The transitions between bands are smeared by 0.1 eV, and their lifetimes, which would smooth peaks and dips, are left out.", "A reflectance is a flat surface's at normal incidence, and the colour is that of its mirror reflection in daylight. They and ε are means over polarisations. The film is free-standing and has that mean ε, and the sunlight is AM1.5G. The sphere is far smaller than the wavelength, and a value for a range is a mean over photon energy. The dip is the lowest clear local minimum from 390 to 750 nm, and its place is only rough.", "The lowest plasmon is taken as the first energy at which ε₁ rises through zero with an ε₂ under 2, or under 5 if that zero is sharp. The strongest peak of energy loss can lie far higher. Over 8 eV ε₁ often grazes zero, so the plasmon can be many eV wide, and another zero could have counted. Its energy hasn't been tested against measurement."], "values": {"unscreened_plasma_energy_of_free_electrons_eV": 4.91, "least_unscreened_plasma_energy_over_polarisations_eV": 3.97, "polarisation_of_plasmon_and_onset": "along a", "lowest_plasmon_eV": 14.41, "interband_onset_eV": null, "reflectance_percent": {"450 nm": 49, "550 nm": 52, "633 nm": 58, "650 nm": 59}, "permittivity_at_633_nm": {"ε1": -3.8, "ε2": 20}, "dip_in_reflectance": {"wavelength_nm": 410, "reflectance_percent": 49}, "interband_ε2": {"0.5 eV": 84, "0.75 eV": 48, "1 eV": 41, "1.25 eV": 38, "1.5 eV": 31, "2 eV": 19, "3 eV": 17, "5 eV": 13}, "plasmonic_quality_−ε1/ε2_at_633_nm": 0.19, "colour_CIELAB": {"L*": 78, "a*": 2, "b*": 3, "C*": 4}, "sunlight_absorbed_by_an_opaque_piece_percent": 38, "daylight_through_a_10_nm_film_percent": 23, "width_of_hyperbolic_range_eV": 0.0, "absorption_of_a_small_sphere_in_water_um2_per_um3": {"400 to 700 nm": 13, "700 to 1350 nm": 4.2}, "mean_interband_ε2_from_800_to_2500_nm": 45}, "structure": {"cell": {"a": 3.202, "b": 4.581, "c": 9.137}, "sites": [["Ti", "4i", 0, 0, 0.271], ["Ta", "2b", 0, 0.5, 0.5], ["Mo", "2d", 0.5, 0, 0.5]], "relaxed_in": "r²SCAN", "starting_structure": "a calculated one from the Alexandria database"}, "ground_state": {"method": "r²SCAN", "program": "dft", "energy_above_hull_meV_per_atom": 18, "magnetic_order": "none"}, "notes_on_the_results": {"notes": ["The free electrons' plasma energy is 4.91 eV (5.8 along a, 4.8 along b and 4.0 along c). The plasmon is given for light polarised along a, where the crystal conducts best. That polarisation's ε₁ first rises through zero at 2.12 eV, but with an ε₂ of 17 that is too damped to count as a plasmon. The lowest zero that is sharp, or has little loss, is the plasmon at 14.41 eV.", "For light polarised along a, the ε₂ of the transitions between bands is already over 1 at 0.3 eV, the lowest energy that is looked at, so no onset is given. A clear window, in which it stays under 1 just above the plasmon, is looked for only where the plasmon lies under 5 eV.", "At 633 nm, depending on the polarisation, it reflects 56% along a, 58% along b and 59% along c, a contrast of 4 points by the unrounded values.", "The absorption of a small sphere of it in water has no strong, clear peak between 0.5 and 5 eV, but rises to 34 μm² per μm³ by 5 eV. The sphere's plasmon needs ε₁ near −3.5 and a small ε₂.", "From 0.75 eV to 1.37 eV, ε₁ is negative for one polarisation and positive for another, and that is the widest of several such stretches. But to count as hyperbolic it has to be larger in size than ε₂ in both, and no such range is 0.05 eV wide. Within that stretch it comes nearest at 1.24 eV, where ε is −17 + 27i along a, −2.9 + 46i along b and 7.3 + 44i along c."]}, "run_times": {"this_property": ["r²SCAN single point with independent-particle optics (4 atoms, 960 k-points, 480-point k-mesh for the optics, 68 bands, k·p interpolation between the k-points): 39 s on 4 vCPUs (AMD EPYC)."]}}